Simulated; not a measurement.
{"formula": "FeNi", "space_group": "Pmma", "property": "Bader charges", "method": {"name": "r²SCAN, with Bader's analysis of the density", "program": "our DFT code", "known_error": "In our tests on over 100 crystals, our DFT code's and VASP's mean charges of an element differed by 0.01 e in the median, and by about 0.3 e at most, in perchlorates, where our DFT code's match a calculation with all the electrons."}, "notes": ["A Bader charge is not an oxidation state: in a salt it's usually smaller, and in an alloy it also counts how the atoms share the space.", "Our own script averages the atoms' charges, and gives any maximum of the density on a bond between two like atoms of a non-metal or metalloid to those atoms.", "Electrons between the atoms, as in an electride, count as an atom's unless the density has a maximum there.", "The remaining notes are on the crystal's structure and ground state.", "r²SCAN puts the magnetic metals Cr, Fe and Co too low in energy beside many of their compounds, so one that has been made can seem unstable, most of all where that element is among its competing phases.", "r²SCAN can give a metal moments that are too large, or that the real one lacks, and can choose the wrong order."], "caution": "The crystal's structure or ground state is in some doubt; see the notes after the results.", "structure": {"cell": {"a": 4.162, "b": 2.497, "c": 4.333}, "sites": [["Fe", "2e", 0.25, 0, 0.1881], ["Ni", "2f", 0.25, 0.5, 0.6799]], "relaxed_in": "r²SCAN", "starting_structure": "a calculated one from the Alexandria database"}, "values": {"mean_charges_e": {"Fe": 0.36, "Ni": -0.36}, "mean_basin_volumes_Å3": {"Fe": 10.7, "Ni": 11.8}}, "ground_state": {"method": "r²SCAN", "program": "our DFT code", "energy_above_hull_meV_per_atom": 40, "magnetic_order": "ferromagnetic"}, "notes_on_the_results": {"notes": ["The remaining notes are on the crystal's structure and ground state.", "The crystal lies 40 meV per atom above another structure of this formula, a measured one (COD 9010017) in space group P4/mmm."]}, "run_times": {"this_property": ["Our DFT code, r²SCAN single point with Bader charges (4 atoms, 4,598 k-points, spin-polarised): 42 s on 16 vCPUs (AMD EPYC)."]}}